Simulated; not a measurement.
{"formula": "Hf4TaN4", "space_group": "I4/m", "property": "Bader charges", "method": {"name": "r²SCAN, with Bader's analysis of the density", "program": "our DFT code", "known_error": "In our tests on over 100 crystals, our DFT code's and VASP's mean charges of an element differed by 0.01 e in the median, and by about 0.3 e at most, in perchlorates, where our DFT code's match a calculation with all the electrons."}, "notes": ["A Bader charge is not an oxidation state: in a salt it's usually smaller, and in an alloy it also counts how the atoms share the space.", "Our own script averages the atoms' charges, and gives any maximum of the density on a bond between two like atoms of a non-metal or metalloid to those atoms.", "Electrons between the atoms, as in an electride, count as an atom's unless the density has a maximum there.", "The values leave out spin–orbit coupling."], "structure": {"cell": {"a": 7.022, "c": 4.562}, "sites": [["Hf", "8h", 0.2009, 0.4005, 0], ["Ta", "2a", 0, 0, 0], ["N", "8h", 0.0981, 0.699, 0]], "relaxed_in": "r²SCAN", "starting_structure": "a calculated one from the Alexandria database"}, "values": {"mean_charges_e": {"Hf": 1.82, "Ta": 0.64, "N": -1.98}, "mean_basin_volumes_Å3": {"Hf": 12.2, "Ta": 17.9, "N": 11.5}}, "ground_state": {"method": "r²SCAN", "program": "our DFT code", "energy_above_hull_meV_per_atom": 74, "magnetic_order": "none"}, "run_times": {"this_property": ["Our DFT code, r²SCAN single point with Bader charges (9 atoms, 768 k-points): 33 s on 4 vCPUs (AMD EPYC)."]}}